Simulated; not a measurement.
{"formula": "AsP", "space_group": "C2/m", "property": "spin–orbit splittings at the band edges", "method": {"name": "r²SCAN with spin–orbit coupling", "program": "dft", "known_error": "In our tests on 11 semiconductors with no atom heavier than tellurium, r²SCAN's split-off energies were typically 5% under the measured ones (in Carrier and Wei, arXiv:cond-mat/0403409), while its gaps are usually too narrow, and its spin splittings have had only one test against measurement (Sakano et al., arXiv:1205.3005)."}, "notes": ["The bands, and so the gap, were made self-consistent with spin–orbit coupling, with no atom moved.", "The crystal has an inversion, which with time reversal keeps every level twofold, so no band's spins are split.", "Coordinates of k are in the reciprocal axes of the conventional cell."], "caution": "The crystal's structure or ground state is in some doubt; see the notes after the results.", "structure": {"cell": {"a": 10.899, "b": 3.485, "c": 4.545, "beta": 88.06}, "sites": [["As", "4i", 0.1091, 0, 0.4023], ["P", "4i", 0.4018, 0, 0.9439]], "relaxed_in": "r²SCAN+rVV10", "starting_structure": "a calculated one from the Materials Project"}, "values": {"r²SCAN_gap_without_the_coupling_eV": 0.12, "r²SCAN_gap_with_the_coupling_eV": 0.11, "valence_top_at": "zone-boundary point k = (1, 0, 0)", "conduction_bottom_at": "zone-boundary point k = (1, 0, 0)", "valence_spin_splitting_meV": 0, "valence_spin_splitting_coefficient_α_eV_Å": 0, "conduction_spin_splitting_meV": 0, "conduction_spin_splitting_coefficient_α_eV_Å": 0}, "measured": ["Measured on P0.5As0.5 (alloy, Cmce): band gap 0.26 eV (absorption edge from polarised infrared reflection).", "Measured on AsP (alloy, Cmce): band gap 0.23 eV (FTIR absorption)."], "ground_state": {"method": "r²SCAN+rVV10", "program": "dft", "energy_above_hull_meV_per_atom": 25, "magnetic_order": "none"}, "notes_on_the_results": {"notes": ["Without the coupling, neither edge is a threefold level that lies clear of the other bands, so no split-off energy is given.", "The remaining notes are on the crystal's structure and ground state.", "An estimate puts this formula's other structure higher. It rests on a stored DFT result in the DFT code's r²SCAN, shifted by a fit to the scale of the DFT code's r²SCAN+rVV10. Only the shift depends on a structure that a learned potential relaxed.", "In r²SCAN+rVV10, a gap as narrow as this crystal's is often half the real one, or less."]}, "run_times": {"this_property": ["r²SCAN single point, 2 runs (4 atoms): 5 s (120 k-points) and 9 s (432 k-points) on 4 vCPUs (Intel Xeon).", "r²SCAN single point with band energies, 3 runs (4 atoms, 240 k-points): from 3 s (bands at 14 k-points) to 11 s (bands at 353 k-points) on 4 vCPUs, summing to 17 s.", "r²SCAN+SOC single point with band energies (4 atoms, 162 k-points, with a search for the band edges over many further k-points): 4 s on 16 vCPUs (AMD EPYC).", "Together these used 3.1 vCPU-minutes."]}}